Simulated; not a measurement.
{"formula": "GeSb4Te7", "space_group": "P-3m1", "property": "core-level binding energy in X-ray photoemission", "of": {"line": "Ge 3d5/2"}, "method": {"name": "HSE06 without the valence electrons' spin–orbit coupling, with a core electron taken out of one atom in a supercell of 108 atoms, and the valence electrons relaxed (ΔSCF)", "program": "dft", "known_error": "In our tests without moments, this calculation in HSE06 put 15 measured lines of elements past Ti too low by 0.4 to 2.8 eV, so only differences between one element's crystals should be set against measurements."}, "notes": ["The hole leaves the supercell charged. The DFT code adds 0.02 eV for its periodic images, with the electrons' permittivity of 28.5 to 48.5 that it gives in r²SCAN.", "Counted from the valence band's top, an energy tells as much of that top as of the atom's charge, and a spectrum that is counted from the Fermi level would lie higher.", "If the valence band's top is mainly of the p states of Te, spin–orbit coupling would raise it, and the energy with it, by tenths of an eV.", "The energies are the calculation's own, with no measured line to set their scale. In the supercell, the DFT code's search for a lower state of the electrons was off. Satellites, vibrations and surfaces are left out.", "The remaining notes are on the crystal's structure and ground state.", "Without spin–orbit coupling, a narrow gap in r²SCAN+rVV10 of a compound of Sb, Te, Hg or Tl can be too wide as well as too narrow.", "With spin–orbit coupling a gap in r²SCAN+rVV10 is usually too narrow, so it needn't be nearer the real one than the gap without."], "structure": {"cell": {"a": 4.27, "c": 24.055}, "sites": [["Ge", "1a", 0, 0, 0], ["Sb", "2d", "1/3", "2/3", 0.1528], ["Sb", "2d", "1/3", "2/3", 0.4176], ["Te", "1b", 0, 0, 0.5], ["Te", "2c", 0, 0, 0.2234], ["Te", "2d", "1/3", "2/3", 0.6533], ["Te", "2d", "1/3", "2/3", 0.9304]], "relaxed_in": "r²SCAN+rVV10", "starting_structure": "a calculated one from the Materials Project"}, "values": {"binding_energy_from_the_valence_band_top_eV": 29.5, "counted_from": "the valence band's top"}, "ground_state": {"method": "r²SCAN+rVV10", "program": "dft", "energy_above_hull_meV_per_atom": 2, "magnetic_order": "none"}, "notes_on_the_results": {"notes": ["The same calculation in plain r²SCAN gives 30.27 eV. Part of that difference is the core's own, and alike in all of the element's crystals.", "The energies include +0.11 eV, by which a finer search of the k-points moves their zero in the ground state's own functional."]}, "run_times": {"this_property": ["HSE06 single point (12 atoms, 36 k-points): 26 s on 16 vCPUs (AMD EPYC).", "r²SCAN DFPT permittivity and Born charges with their ground state (12 atoms, 144 k-points, 441-point k-mesh for the density and further k-points of its own for the field's response): 2.0 min on 16 vCPUs (AMD EPYC).", "pydefect, image-charge correction: 2 s on 4 vCPUs (AMD EPYC).", "HSE06 ΔSCF core-level binding energy from a ground state and a spin-polarised core-hole run (108 atoms, 4 k-points): 4.1 h on 32 vCPUs (Intel Xeon).", "r²SCAN+rVV10 single point (12 atoms, 36 k-points): 9 s on 4 vCPUs (AMD EPYC).", "r²SCAN single point (12 atoms, 36 k-points): 10 s on 4 vCPUs (AMD EPYC).", "r²SCAN ΔSCF core-level binding energy from a ground state and a spin-polarised core-hole run (108 atoms, 4 k-points): 5.6 min on 16 vCPUs (AMD EPYC).", "Together these used 132 vCPU-hours."]}}